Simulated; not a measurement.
{"title": "Selective deposition: binding and first reactions of SiMe₃(NMe₂) [(dimethylamino)trimethylsilane] on amorphous InGaZnO₄ with 6.9 OH per nm²", "notation": "A star marks what is bound to the surface. Me is methyl and NMe₂ is dimethylamido.", "series": [{"series": "Selective deposition: SiMe₃(NMe₂) [(dimethylamino)trimethylsilane] on each surface", "what_changes": "the surface"}, {"series": "Selective deposition: each inhibitor on amorphous InGaZnO₄ with 6.9 OH per nm²", "what_changes": "the inhibitor"}], "method": {"slab": "The slab was cut from a glass that the learned potential PET-MAD-S 1.6 quenched from the melt, and that r²SCAN+rVV10 relaxed to zero stress. Its lower part is held, and carries three split water molecules. That potential placed the water, and annealed the slab, and r²SCAN+rVV10 then chose among several forms. For this record DFT relaxed all but the 49 held atoms of the slab's 105 (Ga₁₂In₁₂Zn₁₂H₁₄O₅₅), in a periodic cell of 10.83 by 10.76 Å at 88° (1.16 nm²) that is 32.5 Å high.", "dft": "Plane-wave PAW DFT, with a cutoff of 540 eV (around which the plane waves fade out), the Γ point alone, Gaussian smearing of 0.01 eV and a dipole correction. Each gas is one molecule in a box, at the same cutoff. Structures were converged on r²SCAN+rVV10's own forces, to 0.03 eV/Å unless a doubt says otherwise, by our optimiser, in which a learned potential only chooses the next point. Each energy is then a single point with a search for lower electronic states, magnetic ones included. The values in HSE06-D3(BJ), optB88-vdW, rev-vdW-DF2 and ωB97M-V are such single points on r²SCAN+rVV10's structures, and not those methods' own minima or saddles. ωB97M-V was run only where r²SCAN+rVV10 gives the slab a gap of over 1.2 eV in all the states concerned.", "search_for_poses": "Poses of the whole molecule were proposed by the learned potential PET-MAD-S 1.6.0 and another learned potential, from 240 starts and by brief heating. DFT relaxed 6 of the lowest. The bound state is the lowest that stayed whole, of those and of the reactions' own starts, and a lower one may exist.", "search_for_reactions": "The sorts of reaction were chosen by rule, from the molecule's groups and the face's sites. Each was searched with the potential PET-MAD (PET-MAD-S 1.6, learned from r²SCAN without spin), with D3(BJ) added, from many docked starts at a few sites of each kind and from the lowest poses, by climbing from half-made bonds and by driving them. A second search with a learned potential proposed further paths. DFT followed the likeliest paths of the likeliest sorts, going by their tops and by how firmly their products are held. A product is its own path's, and a lower one may lie at another site. A saddle has a negative curvature in DFT, and was followed down on both sides. No barrier was searched for between the gas, the bound state and a path's own start. A lower path, or another reaction altogether, may exist.", "warnings": "The optimiser's points go through the program's interface for dynamics, which can warn of a trajectory's energy whenever the search jumps to an unrelated structure. A real change of electronic state at a given structure shows against its single point, and is then listed as a doubt.", "states": "All of these are r²SCAN+rVV10's, unless a key names another method. An atom's number is its place in the cell, and a bonded neighbour is any atom within about 1.3 times the sum of the covalent radii, which at a saddle can be a mere contact. Energies count from the surface before the step, with any arriving gas far away. An imaginary wavenumber is from DFT's curvature along a direction that the optimiser's model gave, so its size is a lower limit. A slab's gap and edges are those of the whole thin slab at its k-points, surface states and underside included, so they aren't the material's own. Where a molecule has no bound empty level, its LUMO is a state of its box. The dipole is the whole cell's, and is positive where its positive end is on top. Lists of vibrations hold the other atoms still, and so can give a smaller imaginary one. Positions are those of the molecule and the atoms that hold it, with the vacuum along +z."}, "known_errors": ["This method's transition states missed our check against measurements: r²SCAN+rVV10 put 18 of 19, mostly of small molecules on silicon and metals, lower against the gas than experiments do, and was off by 0.38 eV on average (76% of their mean size, or 3.7 decades in a rate at 250 °C), and rev-vdW-DF2 by 0.30 eV (59%). A second check judged r²SCAN+rVV10's mean errors by pass marks that we fixed beforehand. Its measurements are mostly of small molecules, and its desorptions mostly of weakly bound ones, near 200 K. The 55 free-energy barriers to desorption from metals were 22% off, mostly too high, which passes, but is no better than guessing one value for all (rev-vdW-DF2 was 30% off, mostly too low, and misses). Without Au and Ag r²SCAN+rVV10's error is 32%, which would miss. The 31 on bare oxides and graphite were 18% off, which passes (rev-vdW-DF2 was 29% off, and misses). The 20 prefactors of desorption were 1.5 decades off, mostly too high, which only just passes, but is no better than guessing one value for all. The 16 free-energy barriers to a first reaction on metals were 26% off, mostly too low, which misses (rev-vdW-DF2 was 26% off, mostly too low, and misses). The 14 free-energy barriers to a layer's decomposition on metals were 51% off, mostly too high, which misses, and is no better than guessing one value for all (rev-vdW-DF2 was 50% off, and misses). The worst was four times too high, in a perfect layer that left its fragments no free site, and 3 more layers gave no value. The 10 chances that a precursor reacts at a collision were 4.2 decades off, too high in 8, which misses, and is no better than guessing one value for all (rev-vdW-DF2 was 4.0 decades off, too high in 8, and misses). About half of those references are our estimates from the dose that saturates a face, whereas the calculation is for its best site. The 12 chances that H₂ or CH₄ reacts at a collision with a metal were 1.6 decades off, too high in 12, which passes (rev-vdW-DF2 was 1.0 decades off, too high in 10, and passes). The 43 full layers' densities were 27% off, which misses. On metals the outcome was right for 42 of 43 molecules that react on heating, and 18 of 27 that leave whole, which misses. Another 5 of its slowest cases hadn't ended. No rate was checked for a precursor of Mo, Ru or Hf, on a native oxide, or for any precursor on a layer.", "In r²SCAN+rVV10, 39 bound states moved by 0.02 eV on average (1% of the binding), and by 0.2 eV at most. The tops of 34 fastest reactions moved by 0.11 eV (11% of the barrier): four were lower by 0.1 to 0.5 eV, and three were higher, the worst by 0.8 and 1.2 eV. Once a slower reaction's top fell by 0.5 eV, which made it the fastest. Both searches share their potentials and their rules for sites, so they can miss the same path.", "Outside the rates, energies are electronic ones, extrapolated to no smearing, with no zero-point, thermal or entropy terms and no spin–orbit coupling. They hold for this slab and coverage, and the slab's size wasn't varied for this case.", "The face is one ideal slab, without steps, defects or impurities other than any that its description names, and it carries one such molecule in each cell.", "These are calculated steps on ideal slabs, and no forecast of whether or where a film grows, even where the methods agree. A rule that we built on such steps called 22 of 50 published cases of selective deposition rightly (44%), where always saying “no selectivity” gets 25.", "The InGaZnO₄ slab isn't in its lowest form. The values here count from the slab as it was prepared, unless they say otherwise."], "doubts": ["This is one patch of 1.2 nm² of one glass, whose sites differ from each other and from other patches'."], "binding": {"value": {"quantity": "adsorption energy, which is negative where it binds. With its sign turned it's the barrier to desorption, if none lies in the way of adsorption", "eV": {"r²SCAN+rVV10": -1.02, "HSE06-D3(BJ)": -1.07, "optB88-vdW": -1.16, "rev-vdW-DF2": -0.89, "ωB97M-V": -1.0}, "agreement": "The slab's 5 methods with dispersion agree on the sign, and span 0.27 eV, or 26% of r²SCAN+rVV10's value."}, "relaxed_poses_above_the_lowest_in_r²SCAN+rVV10_eV": "0.00, 0.01, 0.01, 0.03, 0.11, 0.36. These are the relaxations' own energies, before any search for a lower magnetic state.", "held_by": "1 hydrogen bond between its N and the face's H", "shortest_distances_Å": {"its N to the face's H": 1.63}, "states": {"the surface alone": {"bonded_neighbours_Å": {"H105": "O76 0.96"}, "bader_charges_e": {"H105": 0.6}, "gap_eV": {"r²SCAN+rVV10": 1.91, "HSE06-D3(BJ)": 3.06}, "band_edges_from_the_vacuum_eV": {"r²SCAN+rVV10": {"highest_filled": -5.87, "lowest_empty": -3.96}, "HSE06-D3(BJ)": {"highest_filled": -6.7, "lowest_empty": -3.64}}, "dipole_e_Å": -0.32}, "the free molecule": {"bonded_neighbours_Å": {"Si106": "N120 1.73, C107 1.87, C111 1.87, C115 1.88", "N120": "C119 1.45, C121 1.45, Si106 1.73"}, "bader_charges_e": {"Si106": 3.02, "N120": -1.51}, "homo_lumo_gap_eV": {"r²SCAN+rVV10": 4.76, "HSE06-D3(BJ)": 5.12}}, "the bound molecule": {"bonded_neighbours_Å": {"H105": "O76 1.02", "Si106": "N120 1.78, C107 1.86, C115 1.86, C111 1.88", "N120": "C119 1.46, C121 1.47, Si106 1.78"}, "bader_charges_e": {"H105": 0.62, "Si106": 3.0, "N120": -1.47, "sum over the atoms from the gas": 0.09}, "gap_eV": {"r²SCAN+rVV10": 1.84, "HSE06-D3(BJ)": 2.98}, "dipole_e_Å": -0.14}}, "vibrations": {"method": "r²SCAN+rVV10, harmonic, with imaginary wavenumbers written as negative", "moving_atoms": "C5H16NSi", "zero_point_energy_less_the_reactants_eV": 0.06, "wavenumbers_per_cm": [3124, 3123, 3107, 3098, 3096, 3092, 3083, 3081, 3029, 3017, 3013, 3012, 3008, 2970, 2960, 2505, 1515, 1498, 1491, 1480, 1477, 1464, 1460, 1457, 1453, 1439, 1434, 1432, 1298, 1279, 1275, 1265, 1252, 1177, 1155, 1116, 1075, 1013, 952, 858, 851, 844, 768, 753, 700, 684, 675, 652, 574, 401, 354, 329, 273, 270, 262, 254, 241, 226, 209, 195, 180, 163, 125, 113, 102, 88, 77, 55, 29]}, "positions_Å": "O76 3.58 3.13 16.27; H105 3.76 3.59 17.16; Si106 4.17 5.84 18.60; C107 2.51 6.64 18.85; H108 2.64 7.72 18.74; H109 1.75 6.34 18.12; H110 2.11 6.46 19.85; C111 5.29 6.48 19.97; H112 5.64 7.49 19.74; H113 6.15 5.85 20.17; H114 4.72 6.55 20.90; C115 4.82 6.20 16.89; H116 5.64 5.53 16.61; H117 5.19 7.22 16.83; H118 4.02 6.09 16.15; C119 3.01 3.48 19.54; N120 4.04 4.07 18.70; C121 5.31 3.36 18.86; H122 2.07 4.01 19.42; H123 3.28 3.49 20.60; H124 2.85 2.43 19.25; H125 6.10 3.83 18.27; H126 5.20 2.32 18.54; H127 5.64 3.35 19.91"}, "reactions": [{"sort": "exchange of its NMe₂ with the face's O–H", "equation": "O–H* + SiMe₃(NMe₂) → O–SiMe₃* + HNMe₂", "reacting_bonds": {"where_the_path's_search_began": "at an OH bonded to one Ga and one In, with that group's own hydrogen", "bonds_to_form": ["H96–N120", "Si106–O82"], "bonds_to_break": ["O82–H96"], "bonds_free_to_break_or_stay": ["Si106–N120"]}, "outcome": "Three saddles were found on the path.", "values": [{"quantity": "barrier, from the bound molecule to the highest saddle", "eV": {"r²SCAN+rVV10": 0.54, "HSE06-D3(BJ)": 0.68, "optB88-vdW": 0.65, "rev-vdW-DF2": 0.6}, "agreement": "The slab's 4 methods with dispersion span 0.14 eV, or 26% of r²SCAN+rVV10's value."}, {"quantity": "energy of the highest saddle, from the reactants apart", "eV": {"r²SCAN+rVV10": -0.48, "HSE06-D3(BJ)": -0.4, "optB88-vdW": -0.51, "rev-vdW-DF2": -0.29}, "agreement": "The slab's 4 methods with dispersion agree on the sign, and span 0.22 eV, or 46% of r²SCAN+rVV10's value."}, {"quantity": "reaction energy with all the products on the surface, from the reactants apart", "eV": {"r²SCAN+rVV10": -1.5, "HSE06-D3(BJ)": -1.57, "optB88-vdW": -1.59, "rev-vdW-DF2": -1.3}, "agreement": "The slab's 4 methods with dispersion agree on the sign, and span 0.29 eV, or 19% of r²SCAN+rVV10's value."}, {"quantity": "reaction energy with the by-product in the gas, from the reactants apart", "eV": {"r²SCAN+rVV10": -0.93, "HSE06-D3(BJ)": -0.99, "optB88-vdW": -0.96, "rev-vdW-DF2": -0.82}, "agreement": "The slab's 4 methods with dispersion agree on the sign, and span 0.17 eV, or 18% of r²SCAN+rVV10's value."}, {"quantity": "desorption energy of the by-product, which includes the surface's relaxation afterwards, with no barrier searched for", "eV": {"r²SCAN+rVV10": 0.56, "HSE06-D3(BJ)": 0.58, "optB88-vdW": 0.63, "rev-vdW-DF2": 0.48}, "agreement": "The slab's 4 methods with dispersion agree on the sign, and span 0.15 eV, or 27% of r²SCAN+rVV10's value."}], "notes": ["Where two minima follow each other on the path, the saddle between them wasn't located. They can differ in conformation or in bonding."], "states": [{"state": "the path's start", "is": "a minimum", "energy_eV": -0.88, "lengths_Å": {"H96–N120": 1.65, "Si106–O82": 3.63, "O82–H96": 1.02, "Si106–N120": 1.77}, "bonded_neighbours_Å": {"O82": "H96 1.02, Ga84 1.91, In63 2.06", "H96": "O82 1.02", "Si106": "N120 1.77, C107 1.86, C115 1.86, C111 1.87", "N120": "C119 1.46, C121 1.47, Si106 1.77"}, "bader_charges_e": {"O82": -1.31, "H96": 0.62, "Si106": 3.0, "N120": -1.48, "sum over the atoms from the gas": 0.09}, "gap_eV": {"r²SCAN+rVV10": 1.9, "HSE06-D3(BJ)": 3.05}, "dipole_e_Å": 0.02}, {"state": "saddle 1", "is": "a saddle", "energy_eV": -0.48, "lengths_Å": {"H96–N120": 1.05, "Si106–O82": 3.19, "O82–H96": 1.88, "Si106–N120": 1.86}, "angles_deg": {"O82–H96–N120": 134, "Si106–N120–H96": 103, "H96–O82–Si106": 46, "N120–Si106–O82": 58}, "imaginary_wavenumber_per_cm": 58, "bonded_neighbours_Å": {"O82": "Ga84 1.86, In63 2.03", "H96": "N120 1.05", "Si106": "C107 1.85, C115 1.85, C111 1.87, N120 1.86", "N120": "H96 1.05, C119 1.48, C121 1.49, Si106 1.86"}, "bader_charges_e": {"O82": -1.29, "H96": 0.51, "Si106": 2.98, "N120": -1.37}, "gap_eV": {"r²SCAN+rVV10": 1.91, "HSE06-D3(BJ)": 3.05}, "dipole_e_Å": 0.61}, {"state": "intermediate 1", "is": "a minimum", "energy_eV": -0.57, "lengths_Å": {"H96–N120": 1.1, "Si106–O82": 3.42, "O82–H96": 2.65, "Si106–N120": 1.85}}, {"state": "intermediate 2", "is": "a minimum", "energy_eV": -0.53, "lengths_Å": {"H96–N120": 1.08, "Si106–O82": 2.84, "O82–H96": 2.37, "Si106–N120": 1.86}}, {"state": "saddle 2", "is": "a saddle", "energy_eV": -0.51, "lengths_Å": {"H96–N120": 1.07, "Si106–O82": 2.38, "O82–H96": 2.31, "Si106–N120": 1.88}, "angles_deg": {"O82–H96–N120": 96, "Si106–N120–H96": 106, "H96–O82–Si106": 62, "N120–Si106–O82": 76}, "imaginary_wavenumber_per_cm": 38, "bonded_neighbours_Å": {"O82": "Ga84 1.86, In63 2.04", "H96": "N120 1.07", "Si106": "C107 1.87, C115 1.87, C111 1.90, N120 1.88", "N120": "H96 1.07, C121 1.48, C119 1.49, Si106 1.88"}, "bader_charges_e": {"O82": -1.29, "H96": 0.52, "Si106": 2.97, "N120": -1.36}, "gap_eV": {"r²SCAN+rVV10": 1.9, "HSE06-D3(BJ)": 3.04}, "dipole_e_Å": 0.18}, {"state": "intermediate 3", "is": "a minimum", "energy_eV": -0.55, "lengths_Å": {"H96–N120": 1.05, "Si106–O82": 1.96, "O82–H96": 2.3, "Si106–N120": 1.93}}, {"state": "saddle 3", "is": "a saddle", "energy_eV": -0.48, "lengths_Å": {"H96–N120": 1.03, "Si106–O82": 1.81, "O82–H96": 2.31, "Si106–N120": 2.13}, "angles_deg": {"O82–H96–N120": 88, "Si106–N120–H96": 95, "H96–O82–Si106": 72, "N120–Si106–O82": 78}, "imaginary_wavenumber_per_cm": 67, "bonded_neighbours_Å": {"O82": "Si106 1.81, Ga84 1.91, In63 2.08", "H96": "N120 1.03", "Si106": "O82 1.81, C115 1.89, C107 1.92, C111 1.93, N120 2.13", "N120": "H96 1.03, C121 1.48, C119 1.48, Si106 2.13"}, "bader_charges_e": {"O82": -1.44, "H96": 0.43, "Si106": 3.0, "N120": -1.19}, "gap_eV": {"r²SCAN+rVV10": 1.92, "HSE06-D3(BJ)": 2.93}, "dipole_e_Å": -0.18}, {"state": "the path's end", "is": "a minimum", "energy_eV": -1.5, "lengths_Å": {"H96–N120": 1.02, "Si106–O82": 1.68, "O82–H96": 4.5, "Si106–N120": 4.94}, "bonded_neighbours_Å": {"O82": "Si106 1.68, Ga84 1.94, In63 2.10", "H96": "N120 1.02", "Si106": "O82 1.68, C111 1.86, C107 1.87, C115 1.87", "N120": "H96 1.02, C119 1.45, C121 1.45"}, "bader_charges_e": {"O82": -1.5, "H96": 0.4, "Si106": 3.04, "N120": -1.06}, "gap_eV": {"r²SCAN+rVV10": 1.18, "HSE06-D3(BJ)": 2.19}, "dipole_e_Å": -0.37}, {"state": "the surface after the step", "is": "a minimum", "lengths_Å": {"Si106–O82": 1.67}, "bonded_neighbours_Å": {"O82": "Si106 1.67, Ga84 1.94, In63 2.10", "Si106": "O82 1.67, C111 1.86, C107 1.87, C115 1.87"}, "bader_charges_e": {"O82": -1.5, "Si106": 3.04}, "gap_eV": {"r²SCAN+rVV10": 1.9, "HSE06-D3(BJ)": 3.05}, "band_edges_from_the_vacuum_eV": {"r²SCAN+rVV10": {"highest_filled": -5.76, "lowest_empty": -3.85}, "HSE06-D3(BJ)": {"highest_filled": -6.59, "lowest_empty": -3.54}}, "dipole_e_Å": -0.26}, {"state": "the leaving gas", "is": "a molecule of C₂H₇N", "lengths_Å": {"H96–N120": 1.01}, "bonded_neighbours_Å": {"H96": "N120 1.01", "N120": "H96 1.01, C121 1.45, C119 1.45"}, "bader_charges_e": {"H96": 0.34, "N120": -1.03}, "homo_lumo_gap_eV": {"r²SCAN+rVV10": 5.15, "HSE06-D3(BJ)": 5.6}}], "vibrations_at_its_top": {"method": "r²SCAN+rVV10, harmonic, with imaginary wavenumbers written as negative", "moving_atoms": "C5H16NO2Si", "zero_point_energy_less_the_reactants_eV": 0.13, "wavenumbers_per_cm": [3286, 3154, 3144, 3111, 3098, 3091, 3085, 3083, 3080, 3074, 3054, 3029, 3012, 3010, 3004, 2988, 1516, 1505, 1503, 1486, 1475, 1472, 1468, 1458, 1452, 1450, 1440, 1439, 1418, 1311, 1284, 1262, 1250, 1237, 1139, 1118, 1069, 1029, 912, 867, 845, 814, 778, 748, 684, 671, 657, 602, 590, 575, 526, 487, 462, 442, 400, 395, 377, 339, 317, 294, 266, 260, 255, 229, 209, 163, 147, 123, 107, 74, 69, 64, 50, 33, -65]}, "positions_Å": {"saddle 3": "In63 1.52 2.59 16.12; O82 0.85 4.23 17.21; Ga84 0.22 5.31 15.76; H96 -0.84 5.40 18.25; Si106 1.44 4.74 18.84; C107 2.74 5.91 18.03; H108 2.31 6.91 18.04; H109 3.65 5.97 18.64; H110 3.01 5.71 16.99; C111 1.58 5.65 20.53; H112 2.65 5.62 20.79; H113 1.05 5.16 21.35; H114 1.30 6.70 20.52; C115 2.03 3.03 19.38; H116 1.18 2.38 19.59; H117 2.62 3.11 20.29; H118 2.65 2.50 18.65; C119 -1.38 3.54 18.90; N120 -0.68 4.82 19.08; C121 -1.32 5.57 20.19; H122 -0.98 3.02 18.03; H123 -2.45 3.71 18.75; H124 -1.25 2.93 19.79; H125 -0.88 6.56 20.26; H126 -1.17 5.04 21.12; H127 -2.39 5.67 19.98", "the surface after the step": "In63 1.51 2.58 16.09; O82 0.87 4.24 17.21; Ga84 0.19 5.33 15.75; Si106 1.20 4.69 18.79; C107 2.26 6.23 18.73; H108 1.71 7.05 18.26; H109 2.55 6.55 19.73; H110 3.18 6.07 18.16; C111 -0.38 4.96 19.73; H112 -0.18 5.11 20.79; H113 -1.03 4.10 19.63; H114 -0.91 5.84 19.35; C115 2.15 3.27 19.54; H116 1.57 2.34 19.51; H117 2.39 3.48 20.58; H118 3.10 3.07 19.03"}}, {"sort": "scission of its Si–NMe₂ bond", "equation": "SiMe₃(NMe₂) → SiMe₃* + NMe₂*", "reacting_bonds": {"where_the_path's_search_began": "with the molecule's Si brought to an O atom bonded to two Ga and one Zn, and its N to a Ga atom bonded to four O, across the bond between those", "bonds_to_form": ["Si106–O69", "N120–Ga81"], "bonds_to_break": ["Si106–N120"], "bonds_free_to_break_or_stay": ["O69–Ga81"]}, "outcome": "One saddle was found on the path. Another proposed path has a saddle 0.31 eV lower in r²SCAN+rVV10, but was passed over, as its product was poorer or its other stages higher or not found.", "values": [{"quantity": "barrier, from the bound molecule to the highest saddle", "eV": {"r²SCAN+rVV10": 0.78, "HSE06-D3(BJ)": 0.95, "optB88-vdW": 0.86, "rev-vdW-DF2": 0.82}, "agreement": "The slab's 4 methods with dispersion span 0.17 eV, or 22% of r²SCAN+rVV10's value."}, {"quantity": "energy of the highest saddle, from the reactants apart", "eV": {"r²SCAN+rVV10": -0.24, "HSE06-D3(BJ)": -0.12, "optB88-vdW": -0.3, "rev-vdW-DF2": -0.06}, "agreement": "The slab's 4 methods with dispersion agree on the sign, and span 0.24 eV, or 100% of r²SCAN+rVV10's value."}, {"quantity": "reaction energy with all the products on the surface, from the reactants apart", "eV": {"r²SCAN+rVV10": -1.54, "HSE06-D3(BJ)": -1.51, "optB88-vdW": -1.7, "rev-vdW-DF2": -1.35}, "agreement": "The slab's 4 methods with dispersion agree on the sign, and span 0.35 eV, or 23% of r²SCAN+rVV10's value."}], "states": [{"state": "the saddle", "is": "a saddle", "energy_eV": -0.24, "lengths_Å": {"Si106–O69": 2.11, "N120–Ga81": 2.0, "Si106–N120": 1.93, "O69–Ga81": 2.16}, "angles_deg": {"N120–Si106–O69": 78, "Ga81–O69–Si106": 96, "Si106–N120–Ga81": 108, "O69–Ga81–N120": 76}, "imaginary_wavenumber_per_cm": 58, "bonded_neighbours_Å": {"O69": "Zn73 1.92, Ga84 1.97, Ga81 2.16, Si106 2.11", "Ga81": "O66 1.85, O67 1.87, O79 1.90, O69 2.16, N120 2.00", "Si106": "C111 1.89, C115 1.90, C107 1.93, N120 1.93, O69 2.11", "N120": "C119 1.48, C121 1.48, Si106 1.93, Ga81 2.00"}, "bader_charges_e": {"O69": -1.37, "Ga81": 1.93, "Si106": 2.97, "N120": -1.39, "sum over the atoms from the gas": 0.15}, "gap_eV": {"r²SCAN+rVV10": 1.88, "HSE06-D3(BJ)": 2.91}, "dipole_e_Å": -0.22}, {"state": "the path's end", "is": "a minimum", "energy_eV": -1.54, "lengths_Å": {"Si106–O69": 1.68, "N120–Ga81": 1.86, "Si106–N120": 4.14, "O69–Ga81": 3.28}, "bonded_neighbours_Å": {"O69": "Si106 1.68, Zn73 1.93, Ga84 1.99", "Ga81": "O66 1.85, O67 1.87, O79 1.93, N120 1.86", "Si106": "O69 1.68, C107 1.86, C111 1.87, C115 1.89", "N120": "C121 1.45, C119 1.45, Ga81 1.86"}, "bader_charges_e": {"O69": -1.5, "Ga81": 1.88, "Si106": 3.04, "N120": -1.21, "sum over the atoms from the gas": 0.26}, "gap_eV": {"r²SCAN+rVV10": 0.71, "HSE06-D3(BJ)": 1.68}, "dipole_e_Å": -0.35}]}], "rates": {"about": "Rates are by transition-state theory, from each named method's energies on r²SCAN+rVV10's structures, with a value for each temperature. The spread is the range of the methods' logarithms. rev-vdW-DF2 and optB88-vdW are close kin, so their agreement shows little. Gases are ideal, with their translation, rigid rotation, symmetry number and spin. Calculated vibrations are r²SCAN+rVV10's harmonic ones, of the whole molecule and of the surface's light atoms that it engages. A small imaginary one counts as real, and any under 50 cm⁻¹ is raised to that. Estimated vibrations come from a rule of ours, which turns a gas's rigid motions into soft vibrations and is fitted to calculated ones, so their prefactors are only typical ones. On 919 calculated states, most of them outside that fit, it misses the free energy's thermal part by 12% on average (about 13-fold in a rate at 280 °C), and by far more with bulky ligands, so it's shifted to match a like calculated state where there is one. Every site is taken to cover 0.2 nm², to match the calculated one, to ignore its neighbours and to trap each molecule that strikes it while it's empty. Desorption follows from that by detailed balance. “At once” marks a constant over kT/h, about 10¹³ s⁻¹, where this theory fails and no spread is given. A reaction's rate is how fast an unreacted site is converted for good, if that were its only reaction. A product can fall back until its by-product leaves, or until a further step uses it up, which is assumed to take a second. Only the time that a site spends unreacted is counted, so a rate can exceed that step's. The rate includes the wait for a molecule, so it can't exceed the collisions, and methods that all reach that limit may still differ on the barrier. Tunnelling, other conformers and a weakly bound molecule's free gliding are left out, so the spread isn't the whole error. These are single steps on an ideal face, and not rates of growth.", "celsius": [150, 250, 350, 450], "gas_pressure_Pa": 10, "log10_collisions_with_a_site_per_second": [4.4, 4.3, 4.3, 4.3], "the_whole_molecule": {"vibrations": "calculated", "entropy_of_adsorption_J_per_mol_K_at_250_C_and_1_bar": -214, "desorption": {"log10_prefactor_per_second_at_250_C": 19.3, "arrhenius_activation_energy_eV_at_250_C": {"r²SCAN+rVV10": 0.93, "rev-vdW-DF2": 0.79, "optB88-vdW": 1.07, "HSE06-D3(BJ)": 0.98, "ωB97M-V": 0.91}, "log10_rate_constant_per_second": {"r²SCAN+rVV10": [8.2, 10.4, 11.8, 12.8], "rev-vdW-DF2": [9.8, 11.7, 12.9, "at once"], "optB88-vdW": [6.6, 9.0, 10.6, 11.8], "HSE06-D3(BJ)": [7.6, 9.9, 11.4, 12.4], "ωB97M-V": [8.4, 10.5, 11.9, 12.9], "spread": [3.2, 2.7, 2.3, null]}}, "log10_share_of_sites_taken_if_it_did_not_react": {"r²SCAN+rVV10": [-3.9, -6.0, -7.5, -8.5], "rev-vdW-DF2": [-5.5, -7.3, -8.6, -9.5], "optB88-vdW": [-2.2, -4.7, -6.4, -7.6], "HSE06-D3(BJ)": [-3.2, -5.5, -7.1, -8.2], "ωB97M-V": [-4.1, -6.2, -7.6, -8.7], "spread": [3.3, 2.6, 2.2, 1.9]}}, "reactions": [{"equation": "O–H* + SiMe₃(NMe₂) → O–SiMe₃* + HNMe₂", "vibrations": "calculated", "over_its_transition_state_from_the_bound_molecule": {"log10_prefactor_per_second_at_250_C": 12.6, "arrhenius_activation_energy_eV_at_250_C": {"r²SCAN+rVV10": 0.61, "rev-vdW-DF2": 0.67, "optB88-vdW": 0.72, "HSE06-D3(BJ)": 0.75}, "log10_rate_constant_per_second": {"r²SCAN+rVV10": [5.4, 6.8, 7.7, 8.4], "rev-vdW-DF2": [4.6, 6.1, 7.2, 7.9], "optB88-vdW": [4.1, 5.7, 6.8, 7.6], "HSE06-D3(BJ)": [3.7, 5.4, 6.6, 7.4], "spread": [1.7, 1.4, 1.1, 1.0]}}, "log10_reverse_rate_constant_per_second": {"r²SCAN+rVV10": [-2.5, -0.1, 1.5, 2.7], "rev-vdW-DF2": [-2.6, -0.2, 1.5, 2.6], "optB88-vdW": [-3.3, -0.7, 1.0, 2.3], "HSE06-D3(BJ)": [-4.5, -1.7, 0.2, 1.5], "spread": [2.0, 1.6, 1.3, 1.2]}, "desorption_of_its_by_product": {"log10_prefactor_per_second_at_250_C": 15.9, "arrhenius_activation_energy_eV_at_250_C": {"r²SCAN+rVV10": 0.46, "rev-vdW-DF2": 0.38, "optB88-vdW": 0.53, "HSE06-D3(BJ)": 0.48}, "log10_rate_constant_per_second": {"r²SCAN+rVV10": [10.3, 11.4, 12.1, 12.6], "rev-vdW-DF2": [11.3, 12.2, 12.7, 13.1], "optB88-vdW": [9.5, 10.7, 11.5, 12.1], "HSE06-D3(BJ)": [10.1, 11.2, 11.9, 12.4], "spread": [1.8, 1.5, 1.2, 1.0]}}, "log10_chance_that_a_colliding_molecule_reacts_before_it_leaves": {"r²SCAN+rVV10": [-2.9, -3.6, -4.1, -4.4], "rev-vdW-DF2": [-5.2, -5.5, -5.7, -5.8], "optB88-vdW": [-2.5, -3.3, -3.8, -4.2], "HSE06-D3(BJ)": [-3.9, -4.4, -4.8, -5.0], "spread": [2.7, 2.2, 1.9, 1.6]}, "log10_rate_per_site_per_second_if_it_were_the_only_reaction": {"r²SCAN+rVV10": [1.5, 0.7, 0.2, -0.2], "rev-vdW-DF2": [-0.8, -1.2, -1.4, -1.5], "optB88-vdW": [1.9, 1.0, 0.5, 0.1], "HSE06-D3(BJ)": [0.5, -0.1, -0.5, -0.8], "spread": [2.7, 2.2, 1.9, 1.6]}}, {"equation": "SiMe₃(NMe₂) → SiMe₃* + NMe₂*", "note": "By r²SCAN+rVV10 at 350 °C its product mostly falls back, so its rate rests on the assumed further step, and would be higher if that is quicker.", "vibrations": "calculated and estimated", "over_its_transition_state_from_the_bound_molecule": {"log10_prefactor_per_second_at_250_C": 11.4, "log10_rate_constant_per_second": {"r²SCAN+rVV10": [1.7, 3.6, 4.8, 5.7], "rev-vdW-DF2": [1.2, 3.1, 4.5, 5.4], "optB88-vdW": [0.7, 2.7, 4.1, 5.1], "HSE06-D3(BJ)": [-0.4, 1.9, 3.4, 4.5], "spread": [2.1, 1.7, 1.4, 1.2]}}, "log10_rate_per_site_per_second_if_it_were_the_only_reaction": {"r²SCAN+rVV10": [-2.2, -2.8, -4.9, -6.5], "rev-vdW-DF2": [-4.3, -4.6, -6.4, -7.9], "optB88-vdW": [-1.5, -2.0, -3.6, -5.4], "HSE06-D3(BJ)": [-3.6, -3.7, -5.2, -6.8], "spread": [2.8, 2.6, 2.8, 2.5]}}]}, "run_times": ["placing of the adsorbate's starts, by geometry alone: 5 s on 4 vCPUs (AMD EPYC).", "relaxations with a learned potential, and not DFT, 2 runs (127 atoms): 2 to 56 s each on one shared H100.", "anneals by molecular dynamics, and relaxations with a learned potential, and not DFT, 3 runs (117 to 127 atoms): 27 to 84 s each on one shared H100.", "search for poses with the learned potential PET-MAD-S 1.6.0 and D3 (127 atoms): 2,048 s on 16 vCPUs (AMD EPYC).", "r²SCAN+rVV10 relaxation, with the learned potential PET-MAD choosing the steps, 13 runs (105 to 127 atoms): 52 to 178 s each on 16 vCPUs (AMD EPYC, Intel Xeon).", "r²SCAN+rVV10 single point, with a search for lower electronic states, 19 runs (105 to 127 atoms): 57 to 307 s each on 16 vCPUs (AMD EPYC, Intel Xeon).", "r²SCAN+rVV10 relaxation of a molecule in the DFT code, with the learned potential PET-MAD choosing the steps, 2 runs (10 to 22 atoms): 26 to 37 s each on 8 vCPUs (AMD EPYC).", "r²SCAN+rVV10 single point of a molecule in the DFT code, with a search for lower electronic states, 2 runs (10 to 22 atoms): 25 to 38 s each on 8 vCPUs (AMD EPYC).", "search for the step's paths with the learned potential PET-MAD and D3(BJ), 2 runs (127 atoms): 3,971 to 8,204 s each on 16 vCPUs (AMD EPYC).", "first guesses at the step's saddles with the learned potential PET-MAD and D3(BJ), 2 runs (127 atoms): 358 to 432 s each on 16 vCPUs (Intel Xeon).", "searches for saddles and their ends with a learned potential, and not DFT, 6 runs (127 atoms): 51 to 465 s each on one shared H100.", "turning groups about their bonds, with no energies, 2 runs: 3 s each on 4 vCPUs (Intel Xeon).", "checks of the proposed structures with the learned potential PET-MAD and D3(BJ), 2 runs (127 atoms): 380 to 482 s each on 8 vCPUs (AMD EPYC).", "r²SCAN+rVV10 search for saddles and their ends in the DFT code, with the learned potential PET-MAD choosing the steps, 2 runs (127 atoms): 1,569 to 2,092 s each on 32 vCPUs (AMD EPYC, Intel Xeon).", "rev-vdW-DF2 single point of a molecule in the DFT code, with a search for lower electronic states, 2 runs (10 to 22 atoms): 22 s each on 8 vCPUs (AMD EPYC).", "optB88-vdW single point of a molecule in the DFT code, with a search for lower electronic states, 2 runs (10 to 22 atoms): 22 s each on 8 vCPUs (AMD EPYC).", "HSE06-D3(BJ) single point of a molecule in the DFT code, with a search for lower electronic states (22 atoms): 11 s on one H200.", "rev-vdW-DF2 single point, with a search for lower electronic states, 2 runs (105 to 127 atoms): 41 to 55 s each on 16 vCPUs (AMD EPYC).", "optB88-vdW single point, with a search for lower electronic states, 2 runs (105 to 127 atoms): 41 to 60 s each on 16 vCPUs (AMD EPYC).", "HSE06-D3(BJ) single point, with a search for lower electronic states, 2 runs (105 to 127 atoms): 223 to 457 s each on 16 vCPUs (AMD EPYC, Intel Xeon).", "rev-vdW-DF2 single points on 3 structures in the DFT code, with a search for lower electronic states (127 atoms): 213 s on 16 vCPUs (AMD EPYC).", "optB88-vdW single points on 3 structures in the DFT code, with a search for lower electronic states (127 atoms): 187 s on 16 vCPUs (AMD EPYC).", "HSE06-D3(BJ) single points on 3 structures in the DFT code, with a search for lower electronic states (127 atoms): 971 s on 16 vCPUs (AMD EPYC).", "r²SCAN+rVV10 search for saddles and their ends in the DFT code, with the learned potential PET-MAD choosing the steps (127 atoms): 1,881 s on 16 vCPUs (AMD EPYC).", "HSE06-D3(BJ) single point of a molecule in the DFT code, with a search for lower electronic states (10 atoms): 26 s on 8 vCPUs (AMD EPYC).", "rev-vdW-DF2 single points on 6 structures in the DFT code, with a search for lower electronic states (127 atoms): 908 s on 16 vCPUs (Intel Xeon).", "optB88-vdW single points on 6 structures in the DFT code, with a search for lower electronic states (127 atoms): 870 s on 16 vCPUs (Intel Xeon).", "HSE06-D3(BJ) single points on 6 structures in the DFT code, with a search for lower electronic states (127 atoms): 1,992 s on 16 vCPUs (Intel Xeon).", "r²SCAN+rVV10 force constants by finite differences in the DFT code, 14 runs (105 to 127 atoms): 129 to 2,226 s each on 16 vCPUs (AMD EPYC, Intel Xeon).", "r²SCAN+rVV10 force constants by finite differences in the DFT code, 2 runs (10 to 22 atoms): 410 to 930 s each on 8 vCPUs (AMD EPYC, Intel Xeon).", "ωB97M-V single point, with a search for lower electronic states, 2 runs (105 to 127 atoms): 559 to 1,128 s each on 16 vCPUs (AMD EPYC, Intel Xeon).", "ωB97M-V single point of a molecule in the DFT code, with a search for lower electronic states (22 atoms): 17 s on one H200."]}